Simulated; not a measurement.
{"formula": "Y3ScSb2", "space_group": "Ibam", "property": "vacancy", "of": {"defect": "Sc vacancy", "charge": 0}, "method": {"name": "r²SCAN+rVV10 supercell, relaxed in a fixed cell", "program": "dft", "known_error": "In 25 pure metals the vacancy's energy was 0.3 eV from the measured one on average and up to 1.1 eV off; no alloy or metallic compound was checked, and of magnetic compounds only two oxides, whose O vacancies were 0.3 and 0.9 eV too high."}, "notes": ["It is in a ferromagnetic supercell of 48 atoms that repeats every 9.4 Å.", "In the compound the chemical potential of Sc is at most its element's, and wherever it is lower, the vacancy costs less by as much.", "The values leave out spin–orbit coupling."], "caution": "The crystal's structure or ground state is in some doubt; see the notes after the results.", "values": {"formation_energy_with_its_atom_put_in_its_element_eV": 1.14, "the_same_with_no_atom_moved_eV": 1.68, "element_as": "hcp Sc (space group P6_3/mmc, ferromagnetic in r²SCAN+rVV10, unlike the real metal; the moments lower that metal by about 40 meV per Sc atom)", "change_of_net_moment_muB": -1.7}, "structure": {"cell": {"a": 6.209, "b": 16.628, "c": 6.217}, "sites": [["Y", "4a", 0, 0, 0.25], ["Y", "8j", 0.2497, 0.1756, 0], ["Sc", "4b", 0.5, 0, 0.25], ["Sb", "8j", 0.2442, 0.3635, 0]], "relaxed_in": "r²SCAN+rVV10", "starting_structure": "a calculated one from the Alexandria database"}, "ground_state": {"method": "r²SCAN+rVV10", "program": "dft", "energy_above_hull_meV_per_atom": 13, "magnetic_order": "ferromagnetic", "kind_of_order_is_decided_in_this_method": false}, "notes_on_the_results": {"notes": ["Relaxing moves the nearest atoms: 6 Y by between 0.34 Å inwards and 0.02 Å outwards; 2 Sc by 0.25 Å inwards; 4 Sb by 0.10 Å outwards on average.", "A learned potential (PET-OMat) gave DFT its first guess, and found no other low minimum by pushing the atoms around this vacancy. From the undistorted crystal, DFT reached the same energy.", "The remaining notes are on the crystal's structure and ground state.", "The magnetic order is undecided, since the lowest states are too close to rank with confidence. DFT often gives a metal weak moments that the real one lacks, so this one's may not be real."]}, "run_times": {"this_property": ["The learned potential PET-OMat, relaxations of a supercell with a vacancy (47 atoms, 1 defect position): 21 s on 16 vCPUs (AMD EPYC).", "r²SCAN+rVV10 relaxation in a fixed cell, 3 runs (18 k-points, spin-polarised): from 4.1 min (47 atoms, 5 steps) to 6.9 min (48 atoms, 4 steps) on 16 vCPUs (Intel Xeon), summing to 15 min.", "r²SCAN+rVV10 single point, 3 runs (spin-polarised): from 2.2 min (47 atoms, 18 k-points) to 26 min (47 atoms, 120 k-points) on 16 vCPUs, summing to 32 min.", "r²SCAN+rVV10 single point (12 atoms, 72 k-points, spin-polarised): 55 s on 4 vCPUs (Intel Xeon).", "Together these used 13 vCPU-hours.", "Its runs, timed or not, include those on the perfect crystal, but not any shared ones behind its element's energy."]}}